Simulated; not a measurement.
{"formula": "GaCr3HfSe8", "space_group": "R3m", "property": "infrared spectrum", "method": {"name": "r²SCAN, from the harmonic vibrations at Γ and the Born charges, with those charges from Berry phases, and with the electronic permittivity in PBEsol+U (U = 2.8 eV on Cr)", "program": "dft", "known_error": "In our tests of r²SCAN on 200 measured infrared and Raman lines of 41 crystals, half of the frequencies were within 1.6% and nine in ten within 7%, soft ones worst, but no intensity was compared with a measurement; none of those tests was on a magnet."}, "notes": ["By symmetry, the optical modes are 9A1 + 12E, seen in both Raman and infrared spectra; and 3A2, seen in neither.", "Only a few kinds of bond are examined in naming a mode's motion, so it may also stretch others.", "The lines are at their harmonic, transverse frequencies. Stability away from Γ wasn't calculated. Intensities are areas, averaged over directions and for a mole of the formula as it's written. A relative one has the largest as 100, and is null where symmetry forbids the line. Brackets give the direction of the field that is absorbed. Only the main shares of the kinetic energy are given.", "The values leave out spin–orbit coupling.", "The remaining notes are on the crystal's structure and ground state.", "With spin–orbit coupling a gap in r²SCAN is usually too narrow, so it needn't be nearer the real one than the gap without.", "r²SCAN can choose the wrong magnetic order, or give one to a crystal that really has none."], "caution": "Some of these results are doubtful; see the notes after them.", "values": {"infrared_active_lines": 21, "strongest_line_cm-1": 249, "its_intensity_km_per_mol": 1225, "total_intensity_km_per_mol": 2248, "highest_polar_longitudinal_frequency_cm-1": 286, "lines": [{"frequency_cm-1": 69, "symmetry": "E (⊥ c)", "relative_intensity": 3, "raman_active": true, "kinetic_energy": "Hf 46%, Se 41%"}, {"frequency_cm-1": 89, "symmetry": "A1 (∥ c)", "relative_intensity": 2, "raman_active": true, "kinetic_energy": "Hf 37%, Se 36%, Ga 23%"}, {"frequency_cm-1": 90, "symmetry": "A2", "relative_intensity": null, "raman_active": false, "kinetic_energy": "Se 74%, Cr 26%"}, {"frequency_cm-1": 101, "symmetry": "E (⊥ c)", "relative_intensity": 0, "raman_active": true, "kinetic_energy": "Se 61%, Ga 24%"}, {"frequency_cm-1": 119, "symmetry": "E (⊥ c)", "relative_intensity": 3, "raman_active": true, "kinetic_energy": "Se 68%"}, {"frequency_cm-1": 128, "symmetry": "A1 (∥ c)", "relative_intensity": 0, "raman_active": true, "kinetic_energy": "Se 75%"}, {"frequency_cm-1": 130, "symmetry": "E (⊥ c)", "relative_intensity": 0, "raman_active": true, "kinetic_energy": "Se 88%"}, {"frequency_cm-1": 135, "symmetry": "A2", "relative_intensity": null, "raman_active": false, "kinetic_energy": "Se 100%"}, {"frequency_cm-1": 140, "symmetry": "E (⊥ c)", "relative_intensity": 0, "raman_active": true, "kinetic_energy": "Se 98%"}, {"frequency_cm-1": 156, "symmetry": "E (⊥ c)", "relative_intensity": 0, "raman_active": true, "kinetic_energy": "Se 93%"}, {"frequency_cm-1": 157, "symmetry": "A1 (∥ c)", "relative_intensity": 12, "raman_active": true, "kinetic_energy": "Se 78%, Hf 16%"}, {"frequency_cm-1": 175, "symmetry": "E (⊥ c)", "relative_intensity": 0, "raman_active": true, "kinetic_energy": "Se 96%"}, {"frequency_cm-1": 185, "symmetry": "A1 (∥ c)", "relative_intensity": 8, "raman_active": true, "kinetic_energy": "Se 88%"}, {"frequency_cm-1": 205, "symmetry": "E (⊥ c)", "relative_intensity": 0, "raman_active": true, "kinetic_energy": "Se 65%, Cr 19%"}, {"frequency_cm-1": 214, "symmetry": "A1 (∥ c)", "relative_intensity": 5, "raman_active": true, "kinetic_energy": "Se 93%"}, {"frequency_cm-1": 223, "symmetry": "A1 (∥ c)", "relative_intensity": 3, "raman_active": true, "kinetic_energy": "Se 57%, Ga 36%", "motion": "stretches Ga–Se"}, {"frequency_cm-1": 226, "symmetry": "E (⊥ c)", "relative_intensity": 6, "raman_active": true, "kinetic_energy": "Se 51%, Ga 42%", "motion": "stretches Ga–Se"}, {"frequency_cm-1": 231, "symmetry": "A2", "relative_intensity": null, "raman_active": false, "kinetic_energy": "Cr 74%, Se 26%", "motion": "stretches Cr–Se"}, {"frequency_cm-1": 234, "symmetry": "E (⊥ c)", "relative_intensity": 1, "raman_active": true, "kinetic_energy": "Cr 74%, Se 26%", "motion": "stretches Cr–Se"}, {"frequency_cm-1": 236, "symmetry": "A1 (∥ c)", "relative_intensity": 24, "raman_active": true, "kinetic_energy": "Se 78%"}, {"frequency_cm-1": 249, "symmetry": "E (⊥ c)", "relative_intensity": 100, "raman_active": true, "kinetic_energy": "Cr 69%, Se 24%", "motion": "stretches Cr–Se"}, {"frequency_cm-1": 273, "symmetry": "A1 (∥ c)", "relative_intensity": 8, "raman_active": true, "kinetic_energy": "Cr 77%, Se 20%", "motion": "stretches Cr–Se"}, {"frequency_cm-1": 281, "symmetry": "E (⊥ c)", "relative_intensity": 4, "raman_active": true, "kinetic_energy": "Cr 62%, Se 29%", "motion": "stretches Cr–Se"}, {"frequency_cm-1": 285, "symmetry": "A1 (∥ c)", "relative_intensity": 0, "raman_active": true, "kinetic_energy": "Cr 85%", "motion": "stretches Cr–Se"}]}, "structure": {"cell": {"a": 7.465, "c": 18.258}, "sites": [["Ga", "3a", 0, 0, 0], ["Cr", "9b", 0.1586, 0.8414, 0.4594], ["Hf", "3a", 0, 0, 0.6058], ["Se", "3a", 0, 0, 0.3826], ["Se", "3a", 0, 0, 0.8662], ["Se", "9b", 0.1557, 0.8443, 0.7123], ["Se", "9b", 0.1647, 0.8353, 0.2012]], "relaxed_in": "r²SCAN", "starting_structure": "a guess, made by putting other elements into another crystal's structure, and relaxing or resizing it with learned potentials"}, "ground_state": {"method": "r²SCAN", "program": "dft", "energy_above_hull_meV_per_atom": 8, "magnetic_order": "antiferromagnetic"}, "notes_on_the_results": {"notes": ["HSE06 gave no electronic permittivity. The response to a field didn't converge with the k-points of our usual mesh, and no finer one was run. So PBEsol stood in for HSE06, with a U of 2.8 eV on Cr. In our tests PBEsol+U's value was 8 to 34% above HSE06's in seven magnets, and 81% in one with a narrow gap, so it doesn't compare well with another crystal's in HSE06.", "The Born charges, as means over directions and each element's atoms, are 2.93 for Ga, 1.89 for Cr, 4.10 for Hf and −1.59 for Se. A line's dipole needn't follow from the mean Born charges, since their principal values run from 1.23 to 3.17 for Cr, from 3.12 to 6.05 for Hf and from −2.58 to −0.46 for Se.", "The remaining notes are on the crystal's structure and ground state.", "The ground state's band edges weren't searched for again with spin–orbit coupling, so its gap with that may be too wide.", "Without a U, the gap in r²SCAN of a compound with moments on an open d shell can be several times too narrow."]}, "run_times": {"this_property": ["r²SCAN finite-difference Γ-point phonons with their ground state (26 atoms, 64 k-points, spin-polarised): 10 min on 16 vCPUs (AMD EPYC).", "r²SCAN single point with Berry-phase polarisation, 21 runs (26 atoms, 5×5×5 k-mesh, spin-polarised): 74 s to 8.3 min each on 16 vCPUs, summing to 76 min.", "HSE06 single point (26 atoms, 16 k-points, spin-polarised): 2.5 min on 16 vCPUs (Intel Xeon).", "HSE06 DFPT permittivity and Born charges with their ground state (26 atoms, 16 k-points, spin-polarised): 73 min on 32 vCPUs (Intel Xeon).", "PBEsol+U single point, 6 runs (26 atoms, 25 k-points, spin-polarised): 25 to 80 s each on 4 vCPUs (AMD EPYC), summing to 4.7 min.", "PBEsol+U single point (26 atoms, 64 k-points, spin-polarised): 16 s on 16 vCPUs (Intel Xeon).", "PBEsol+U search for the lowest filling of the orbitals (26 atoms, 4 k-points, spin-polarised, light settings): 13 s on 4 vCPUs (AMD EPYC).", "PBEsol+U single point with band energies, 2 runs (26 atoms, 64 k-points, spin-polarised): 14 s (bands at 3 k-points) and 53 s (bands at 39 k-points) on 16 vCPUs (Intel Xeon).", "PBEsol+U DFPT permittivity and Born charges with their ground state (26 atoms, 64 k-points, further k-points of its own for the field's response, spin-polarised): 6.3 min on 16 vCPUs (Intel Xeon).", "Together these used 65 vCPU-hours."]}}